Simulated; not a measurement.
{"formula": "FeWO4", "space_group": "P2/c", "property": "relaxed structure and ground state", "method": {"name": "r²SCANh", "program": "dft", "in_general": "The crystal is relaxed with density functional theory in a plane-wave PAW code, using r²SCANh, a hybrid of r²SCAN with a tenth of exact exchange, with spin. DFT starts from a learned potential's guess (PET-MAD or PET-OMat) where that lies near the starting structure, and from the starting structure too where the guess goes far. A few collinear magnetic orders are tried wherever a moment survives, and the relaxation keeps the starting symmetry unless such an order lowers it. All this is at 0 K, for perfectly ordered crystals, without zero-point energy, spin–orbit coupling, a Hubbard U or long-range dispersion forces. Here r²SCAN relaxes each crystal first and searches its magnetic orders. r²SCANh then relaxes it again on a coarser k-mesh, and its energy is corrected to the usual mesh by the change that r²SCAN shows between the two. That leaves an error of about 2 meV per atom in an insulator, and up to 20 in a metal. Where both functionals give a crystal no moments and a gap of over 0.15 eV, and r²SCAN shows that the coarser mesh displaces its structure, that is corrected in the same way."}, "structure": {"cell": {"a": 4.715, "b": 5.699, "c": 4.95, "beta": 89.62}, "sites": [["Fe", "2e", 0, 0.1687, 0.25], ["W", "2f", 0.5, 0.6805, 0.25], ["O", "4g", 0.246, 0.1248, 0.6049], ["O", "4g", 0.2854, 0.3928, 0.067]], "relaxed_in": "r²SCANh", "starting_structure": "a measured one from the Crystallography Open Database", "before_relaxation": {"space_group": "P2/c", "cell": {"a": 4.73, "b": 5.703, "c": 4.952, "beta": 90}, "sites": [["Fe", "2e", 0, 0.1744, 0.25], ["W", "2f", 0.5, 0.6799, 0.25], ["O", "4g", 0.2462, 0.1256, 0.6096], ["O", "4g", 0.2841, 0.395, 0.066]]}}, "values": {"volume_Å3_per_atom": 11.08, "density_g_per_cm3": 7.58, "formation_energy_eV_per_atom": -2.103, "band_gap_eV": 1.6, "least_direct_gap_eV": 1.66, "magnetic_order": "antiferromagnetic", "net_spin_moment_μB_per_formula_unit": 0.0, "largest_atomic_spin_moment_μB": 3.41}, "measured": ["Measured at an unlisted temperature: a = 4.730 Å, b = 5.703 Å, c = 4.952 Å and β = 90.00° (Zeitschrift für Kristallographie 124, 192, 1967; COD 9008124). The relaxed volume is 0.4% smaller. In the measured cell, the relaxed fractional coordinates put every atom within 0.04 Å of its measured place."], "notes_on_the_results": {"notes": ["Relaxed FeWO₄: space group P2/c, 12 atoms in the primitive cell, 11.08 Å³ per atom, 7.58 g/cm³", "Neighbours: Fe has 6 O (2 at 2.06, 2 at 2.13 and 2 at 2.16 Å) [FeO₆ octahedron, angles 78 to 103°]. W has 6 O (2 at 1.79, 2 at 1.91 and 2 at 2.13 Å) [WO₆ octahedron, uneven bonds, angles 74 to 103°]. O1 has 1 W at 1.79 Å and 2 Fe at 2.13 and 2.16 Å. O2 has 2 W at 1.91 and 2.13 Å and 1 Fe at 2.06 Å. The shortest Fe–Fe distance is 3.13 Å, W–W 3.22 Å and Fe–W 3.51 Å.", "Formation energy: −2.103 eV per atom, from ferromagnetic bcc Fe (space group Im-3m), bcc W (space group Im-3m) and O₂ molecules.", "Magnetism: antiferromagnetic, with no net moment. Spins are opposed in half of the Fe–Fe pairs at 3.13 Å and in half at 4.51 Å. The spins form (101) layers 1.7 Å apart, two up and two down. The moments within atomic spheres, whose radii are about 0.4 of each atom's shortest bond and so grow with it, are Fe ±3.41, O2 ±0.03 μB. r²SCAN searched the magnetic orders from 13 collinear starts, and its best with opposed spins was then relaxed in r²SCANh, as were parallel spins. In r²SCANh it lies 10.4 meV per Fe below them. In r²SCAN itself, the best order with opposed spins lies 14.1 meV per Fe below parallel spins. The parallel state has little or no gap there.", "This order strains the crystal by up to 2.0% and shifts atoms by up to 0.05 Å, which is averaged out in the structure above. Before that averaging, Fe has 6 O at 2.01 to 2.21 Å.", "r²SCAN had relaxed the crystal to 11.02 Å³ per atom.", "Band gap (r²SCANh): 1.60 eV, indirect. The least direct gap is 1.66 eV. That is in the zone of the magnetic cell, which is twice as large as the crystal's primitive cell and folds its bands. On this structure r²SCAN's gap is 0.60 eV, and its least direct gap is 0.65 eV."]}, "run_times": {"this_calculation": ["r²SCAN single point, 8 runs (12 atoms): from 12 s (150 k-points, light settings) to 65 s (150 k-points, spin-polarised, light settings) on 4 vCPUs (Intel Xeon), summing to 5.9 min.", "r²SCAN single point, 20 runs (spin-polarised): from 8 s (24 atoms, 72 k-points, light settings) to 2.3 min (24 atoms, 160 k-points) on 16 vCPUs, summing to 9.3 min.", "r²SCAN relaxation, 8 runs (spin-polarised): from 44 s (24 atoms, 144 k-points, 2 steps) to 6.9 min (24 atoms, 160 k-points, 12 steps) on 16 vCPUs (AMD EPYC), summing to 29 min.", "r²SCANh single point, 5 runs (24 atoms, spin-polarised): from 5.9 min (36 k-points) to 38 min (32 k-points) on 16 vCPUs, summing to 74 min.", "PBEsol+U single point, 4 runs (24 atoms, 12 k-points, spin-polarised): 23 to 49 s each on 4 vCPUs (Intel Xeon), summing to 2.2 min.", "PBEsol+U search for the lowest filling of the orbitals, 2 runs (24 atoms, 12 k-points, spin-polarised, light settings): 2.4 to 7.2 min each on 4 vCPUs (Intel Xeon).", "r²SCANh relaxation, 2 runs (24 atoms, 32 k-points, spin-polarised): 80 min (13 steps) and 96 min (14 steps) on 16 vCPUs (AMD EPYC).", "r²SCAN single point with band energies, 2 runs (24 atoms, 160 k-points, spin-polarised): 42 s (bands at 46 k-points) and 91 s (bands at 221 k-points) on 16 vCPUs (AMD EPYC).", "r²SCANh single point with band energies (24 atoms, 36 k-points, bands at 6 k-points, spin-polarised): 7.1 min on 16 vCPUs (AMD EPYC).", "Together these used 81 vCPU-hours."]}}